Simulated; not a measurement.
{"material": "HfO2 with V on 12.5% of the cation sites and compensating vacancies on 3.12% of the cation sites, stress-free", "series": ["Fluorite oxides with 4 V on cation sites and 1 cation vacancy, in a cell of 32 formula units, stress-free: the host changes", "HfO2 with 4 X on cation sites and 1 cation vacancy, in a cell of 32 formula units, stress-free: the element X changes"], "method": "Plane-wave PAW DFT in our DFT code, with static nuclei, in a neutral periodic cell of 32 formula units, Hf27V4O64. Structures were searched with the learned potential PET-MAD, which also proposed the steps, and relaxed on r²SCAN+rVV10's forces at the k-point (¼, ¼, ¼). Values in r²SCAN, PBEsol and LDA are each relaxed again in that functional, on its own lattice, and HSE06's are single points on the r²SCAN+rVV10 structures. Energies, gaps and charges are taken on four k-points that include Γ, after a search for lower electronic states, which also tries spin in the main method, and in the others if the gap is narrow. A gap is between the last filled and the first empty level there, a defect's included. The smooth cutoff is centred at 570 eV, or 510 eV in HSE06. The cell's edges are free and its angles held, but for the monoclinic phase's own. The polar phase's long axis is a, its polar and spacer layers alternate along b, and its polar axis is c. Space groups are those of the pure oxides. Each phase was tested for a plateau by relaxing its atoms further, towards 0.001 eV/Å, and then its cell if they moved, and any fall of over 0.5 meV per formula unit was kept. The cations are in one fixed quasi-random arrangement. Coordinations are Hoppe's effective ones, with their weighted bond lengths. PET-MAD tried each compensating vacancy or guest anion on each site in turn, separately in each stress-free phase. The search for the tetragonal phase leans against forms in which Hf and Zr lose their eighth bond, and of two searches for a sevenfold phase, one that keeps it whole is preferred to one that half collapses. Two cells' levels are lined up by the mean electrostatic potential at their O atoms. There is no vibrational, surface or interface energy.", "known_errors": ["The checks against measurements give mean differences, for r²SCAN+rVV10 unless another method is named. Our marks were set beforehand. A value's is in brackets, and changes between compositions or stresses have to be within 50% of their size, with 80% going the right way.", "The polar phase's lattice constants, against measured ones of HfO2 with Ce, Y or Zr and of ZrO2: 0.6% off on 16 values (mark 1%). This met our marks.", "The HSE06 gap, against a film of Hf0.5Zr0.5O2: 6% too high on 1 value (mark 10%). This met our marks.", "The tetragonal phase's energy over the monoclinic's at 0 K, against the heats of that change in hot HfO2 and ZrO2: 28% too high on 2 values (mark 30%); the change is 98% off. This missed our marks.", "Whether the dopants with which one lab found a high remanent polarisation (Y, La, Sr, Ba, Nd, Sm and Er) favour polar over monoclinic HfO2, at 6.25%, more than those with a low one (Al, Ga, In, Mg, Co and Ni): 42 of 42 pairs go the right way. This met our marks. The order within either group wasn't tested.", "Which way HfO2's phases move with more Y, Sr, Ba, Mg or Ce, against experiment: 5 of 6 go the right way. This met our marks. The wrong one is Mg's.", "Other dopants weren't checked, nor the effects of vacancies or strain.", "VASP's r²SCAN+rVV10 differs by 6% on 23 energies (of 36 meV per formula unit on average).", "In undoped crystals, on 33 energies (of 47 meV per formula unit on average), the differences from the RPA are 6% for r²SCAN+rVV10, 33% for r²SCAN, 13% for PBEsol, 35% for LDA and 50% for HSE06.", "A doped cell's stress-free phases are searched twice, the second time harder. So a lower form may remain.", "Another quasi-random arrangement of the dopants changed 84 energies between phases by 24% on average, and 28 meV per formula unit at most."], "doubts": ["Some of these results are doubtful; see the notes after them."], "energy_over_the_polar_phase_meV_per_formula_unit": {"monoclinic (P2₁/c)": {"r²SCAN+rVV10": -51.0, "r²SCAN": -63.8, "PBEsol": -63.6, "LDA": -54.9, "HSE06": -75.4, "methods_agree_on_the_sign": "yes"}, "antipolar orthorhombic (Pbca)": {"r²SCAN+rVV10": 30.2, "r²SCAN": 42.0, "PBEsol": 30.7, "LDA": 18.5, "HSE06": 55.1, "methods_agree_on_the_sign": "yes"}, "tetragonal (P4₂/nmc)": {"r²SCAN+rVV10": -15.2, "r²SCAN": -15.3, "PBEsol": -13.6, "LDA": -14.5, "HSE06": -23.7, "methods_agree_on_the_sign": "yes"}, "non-polar orthorhombic (Pbcn)": {"r²SCAN+rVV10": 12.7, "r²SCAN": -18.0, "PBEsol": 14.9, "HSE06": -36.4, "methods_agree_on_the_sign": "no among these, but there is no value in LDA"}}, "lowest_of_these": {"r²SCAN+rVV10": "monoclinic", "r²SCAN": "monoclinic", "PBEsol": "monoclinic", "LDA": "monoclinic", "HSE06": "monoclinic"}, "r²SCAN+rVV10_over_the_polar_phase_in_two_other_quasi_random_arrangements_searched_once_meV_per_formula_unit": [{"monoclinic": -44.3, "antipolar": 11.4, "tetragonal": -3.3, "Pbcn": 4.8}, {"monoclinic": -27.2, "antipolar": 27.0, "tetragonal": -3.0, "Pbcn": 29.8}], "changes": {"from": "HfO2, stress-free", "the monoclinic (P2₁/c) phase's energy over the polar phase's, in meV per formula unit": {"r²SCAN+rVV10": -6.8, "r²SCAN": -2.1, "PBEsol": -2.8, "LDA": -5.3, "HSE06": -6.1, "methods_agree_on_the_sign": "yes"}, "the antipolar orthorhombic (Pbca) phase's energy over the polar phase's, in meV per formula unit": {"r²SCAN+rVV10": 50.0, "r²SCAN": 58.0, "PBEsol": 47.4, "LDA": 37.1, "HSE06": 68.5, "methods_agree_on_the_sign": "yes"}, "the tetragonal (P4₂/nmc) phase's energy over the polar phase's, in meV per formula unit": {"r²SCAN+rVV10": -96.5, "r²SCAN": -98.0, "PBEsol": -88.9, "LDA": -82.8, "HSE06": -100.9, "methods_agree_on_the_sign": "yes"}, "the non-polar orthorhombic (Pbcn) phase's energy over the polar phase's, in meV per formula unit": {"r²SCAN+rVV10": -53.2, "r²SCAN": -38.4, "PBEsol": -47.7, "HSE06": -32.3, "methods_agree_on_the_sign": "yes among these, but there is no value in LDA"}, "the polar phase's gap, in eV": {"r²SCAN+rVV10": -2.71, "r²SCAN": -2.65, "PBEsol": -2.37, "LDA": -2.41, "HSE06": -2.7, "methods_agree_on_the_sign": "yes"}, "the polar phase's last filled and first empty levels, in eV": {"HSE06": [0.21, -2.49]}}, "phases": {"polar orthorhombic (Pca2₁)": {"search": "PET-MAD relaxed 121 starts, of which 77 kept this phase, and r²SCAN+rVV10 refined 8.", "r²SCAN+rVV10": {"a_b_c_A": [5.276, 4.972, 5.045], "volume_per_cation_site_A3": 33.09, "by_element": {"V": {"coordination": 4.2, "bond_A": 1.794, "bader_charge_e": 2.34}, "Hf": {"coordination": 6.4, "bond_A": 2.114, "bader_charge_e": 2.73}, "O": {"coordination": 2.9, "bond_A": 2.05, "bader_charge_e": -1.3}}, "mean_anion_shifts_from_fluorite_A": {"tetragonal_along_a": 0.392, "polar_along_c": 0.211, "antipolar_along_c": 0.293}, "rms_shift_from_the_pure_phase_A": 0.23}, "r²SCAN": {"a_b_c_A": [5.305, 4.984, 5.063]}, "PBEsol": {"a_b_c_A": [5.273, 4.974, 5.044]}, "LDA": {"a_b_c_A": [5.211, 4.934, 4.997]}, "gap_eV": {"r²SCAN+rVV10": 2.27, "r²SCAN": 2.33, "PBEsol": 2.01, "LDA": 1.96, "HSE06": 3.44}, "lowest_sites_found": [{"what": "cation vacancy", "bonded_sites": ["O", "O", "O", "O", "O", "O", "O"], "nearest_dopant_A": 3.4}]}, "monoclinic (P2₁/c)": {"search": "PET-MAD relaxed 91 starts, of which 91 kept this phase, and r²SCAN+rVV10 refined 4.", "r²SCAN+rVV10": {"a_b_c_A": [5.311, 5.06, 5.113], "angles_deg": [90.0, 90.0, 98.2], "volume_per_cation_site_A3": 34.0, "by_element": {"V": {"coordination": 4.1, "bond_A": 1.776, "bader_charge_e": 2.33}, "Hf": {"coordination": 6.5, "bond_A": 2.115, "bader_charge_e": 2.72}, "O": {"coordination": 2.9, "bond_A": 2.047, "bader_charge_e": -1.29}}}, "r²SCAN": {"a_b_c_A": [5.334, 5.078, 5.119], "angles_deg": [90.0, 90.0, 98.2]}, "PBEsol": {"a_b_c_A": [5.306, 5.061, 5.118], "angles_deg": [90.0, 90.0, 98.4]}, "LDA": {"a_b_c_A": [5.247, 5.013, 5.082], "angles_deg": [90.0, 90.0, 98.6]}, "gap_eV": {"r²SCAN+rVV10": 2.33, "r²SCAN": 2.37, "PBEsol": 2.06, "LDA": 2.02, "HSE06": 3.49}, "last_filled_and_first_empty_levels'_shifts_from_the_polar_phase_eV": {"HSE06": [-0.01, 0.03]}, "lowest_sites_found": [{"what": "cation vacancy", "bonded_sites": ["O", "O", "O", "O", "O", "O", "O"], "nearest_dopant_A": 3.3}]}, "antipolar orthorhombic (Pbca)": {"search": "PET-MAD relaxed 91 starts, of which 90 kept this phase, and r²SCAN+rVV10 refined 9.", "r²SCAN+rVV10": {"a_b_c_A": [5.189, 4.942, 5.037], "volume_per_cation_site_A3": 32.3, "by_element": {"V": {"coordination": 4.1, "bond_A": 1.819, "bader_charge_e": 2.33}, "Hf": {"coordination": 6.7, "bond_A": 2.125, "bader_charge_e": 2.73}, "O": {"coordination": 3.1, "bond_A": 2.066, "bader_charge_e": -1.29}}}, "r²SCAN": {"a_b_c_A": [5.205, 4.961, 5.056]}, "PBEsol": {"a_b_c_A": [5.189, 4.943, 5.036]}, "LDA": {"a_b_c_A": [5.137, 4.895, 4.982]}, "gap_eV": {"r²SCAN+rVV10": 1.84, "r²SCAN": 1.87, "PBEsol": 1.66, "LDA": 1.6, "HSE06": 2.95}, "last_filled_and_first_empty_levels'_shifts_from_the_polar_phase_eV": {"HSE06": [0.07, -0.42]}, "lowest_sites_found": [{"what": "cation vacancy", "bonded_sites": ["O", "O", "O", "O", "O", "O", "O"], "nearest_dopant_A": 3.7}]}, "tetragonal (P4₂/nmc)": {"search": "PET-MAD relaxed 110 starts, of which 103 kept this phase, and r²SCAN+rVV10 refined 8.", "r²SCAN+rVV10": {"a_b_c_A": [5.228, 5.036, 5.028], "volume_per_cation_site_A3": 33.09, "by_element": {"V": {"coordination": 4.2, "bond_A": 1.762, "bader_charge_e": 2.33}, "Hf": {"coordination": 6.4, "bond_A": 2.12, "bader_charge_e": 2.73}, "O": {"coordination": 2.8, "bond_A": 2.037, "bader_charge_e": -1.3}}, "rms_shift_from_the_pure_phase_A": 0.38, "share_of_Hf_and_Zr_with_eight_bonds_of_those_that_vacancies_allow": 0.37}, "r²SCAN": {"a_b_c_A": [5.254, 5.049, 5.039]}, "PBEsol": {"a_b_c_A": [5.225, 5.036, 5.028]}, "LDA": {"a_b_c_A": [5.161, 4.992, 4.988]}, "gap_eV": {"r²SCAN+rVV10": 2.27, "r²SCAN": 2.34, "PBEsol": 2.03, "LDA": 1.93, "HSE06": 3.44}, "last_filled_and_first_empty_levels'_shifts_from_the_polar_phase_eV": {"HSE06": [0.1, 0.09]}, "lowest_sites_found": [{"what": "cation vacancy", "bonded_sites": ["O", "O", "O", "O", "O", "O", "O", "O"], "nearest_dopant_A": 3.6}]}, "non-polar orthorhombic (Pbcn)": {"search": "PET-MAD relaxed 91 starts, of which 91 kept this phase, and r²SCAN+rVV10 refined 7.", "r²SCAN+rVV10": {"a_b_c_A": [5.664, 4.85, 5.156], "volume_per_cation_site_A3": 35.4, "by_element": {"V": {"coordination": 4.2, "bond_A": 1.798, "bader_charge_e": 2.36}, "Hf": {"coordination": 5.7, "bond_A": 2.074, "bader_charge_e": 2.73}, "O": {"coordination": 2.6, "bond_A": 2.02, "bader_charge_e": -1.3}}}, "r²SCAN": {"a_b_c_A": [5.704, 4.849, 5.182]}, "PBEsol": {"a_b_c_A": [5.676, 4.85, 5.158]}, "gap_eV": {"r²SCAN+rVV10": 2.47, "r²SCAN": 2.48, "PBEsol": 2.23, "HSE06": 3.62}, "last_filled_and_first_empty_levels'_shifts_from_the_polar_phase_eV": {"HSE06": [-0.18, 0.0]}, "lowest_sites_found": [{"what": "cation vacancy", "bonded_sites": ["O", "O", "O", "O", "O", "O"], "nearest_dopant_A": 3.3}]}}, "r²SCAN+rVV10_structure_of_the_polar_phase": {"cell_A": [[10.552, 0.0, 0.0], [0.0, 9.945, 0.0], [0.0, 0.0, 10.091]], "fractional_positions": {"V": "0.0457 0.9960 0.0000; 0.2123 0.4911 0.2674; 0.5256 0.4945 0.5087; 0.4698 0.7763 0.7712", "Hf": "0.0248 0.0099 0.5049; 0.9812 0.2329 0.2426; 0.9825 0.2346 0.7492; 0.0153 0.5120 0.0044; 0.0076 0.4997 0.5082; 0.9816 0.7449 0.2543; 0.9960 0.7487 0.7481; 0.2359 0.0139 0.2470; 0.2633 0.2326 0.9846; 0.2637 0.2299 0.5099; 0.2326 0.5004 0.7542; 0.2666 0.7315 0.0048; 0.2578 0.7339 0.4871; 0.5141 0.0261 0.0030; 0.5107 0.0041 0.4921; 0.4935 0.2554 0.2572; 0.4783 0.2343 0.7464; 0.5186 0.5149 0.9782; 0.4795 0.7417 0.2432; 0.7350 0.0094 0.2419; 0.7347 0.0123 0.7527; 0.7673 0.2487 0.9958; 0.7664 0.2364 0.4963; 0.7271 0.5075 0.2471; 0.7405 0.5157 0.7419; 0.7661 0.7506 0.0002; 0.7725 0.7518 0.5074", "O": "0.1400 0.1491 0.1254; 0.1184 0.1434 0.3712; 0.1196 0.1610 0.6194; 0.0944 0.1378 0.8935; 0.0659 0.4131 0.1866; 0.1843 0.4093 0.4245; 0.0646 0.4118 0.6849; 0.1800 0.4097 0.9296; 0.1444 0.6364 0.1362; 0.0922 0.6374 0.3854; 0.1465 0.6372 0.6292; 0.1157 0.6529 0.8838; 0.0629 0.9167 0.1746; 0.1809 0.9017 0.4126; 0.0743 0.8964 0.6584; 0.1806 0.9157 0.9598; 0.3869 0.1348 0.1262; 0.3667 0.1092 0.3712; 0.3936 0.1102 0.6131; 0.3708 0.1087 0.8767; 0.3093 0.3769 0.1957; 0.4398 0.3542 0.4335; 0.3143 0.3383 0.6783; 0.4232 0.3520 0.9181; 0.4040 0.6258 0.0962; 0.3178 0.6197 0.3258; 0.3954 0.5733 0.5658; 0.3689 0.6146 0.8515; 0.3213 0.8530 0.1652; 0.4250 0.8349 0.4229; 0.3437 0.7977 0.6737; 0.4294 0.8522 0.9185; 0.6371 0.1495 0.1240; 0.6125 0.1381 0.3721; 0.6348 0.1333 0.6224; 0.6113 0.1520 0.8745; 0.5656 0.4087 0.1564; 0.6781 0.3917 0.4099; 0.5701 0.4042 0.6641; 0.6839 0.4178 0.9146; 0.6414 0.6488 0.1160; 0.5723 0.6054 0.3634; 0.6519 0.6171 0.5924; 0.6070 0.6587 0.8482; 0.5640 0.9133 0.1758; 0.6751 0.8998 0.4213; 0.5651 0.8913 0.6834; 0.6808 0.9180 0.9334; 0.8890 0.1046 0.1102; 0.8628 0.1068 0.3660; 0.8814 0.0989 0.6199; 0.8489 0.1270 0.8603; 0.8206 0.3453 0.1734; 0.9327 0.3381 0.4223; 0.8223 0.3485 0.6638; 0.9308 0.3523 0.9253; 0.8894 0.6119 0.1253; 0.8453 0.6123 0.3746; 0.8961 0.6156 0.6266; 0.8650 0.6218 0.8755; 0.8171 0.8420 0.1762; 0.9291 0.8486 0.4243; 0.8175 0.8405 0.6879; 0.9438 0.8747 0.9300"}}, "notes_on_the_results": {"doubts": ["The cell that is listed as tetragonal is so only on average. It has distorted with the cell's own period, and only 37% of the Hf and Zr that could have eight bonds keep them. An undistorted tetragonal phase would lie higher.", "In LDA, the Pbcn phase relaxed to a structure nearer to the polar phase. It ended 0.28 Å rms from the pure polar phase, with 3 atoms over 0.7 Å from its sites, and 29% of the way to the Pbcn phase."]}, "run_times": ["one phase's search with PET-MAD, and its r²SCAN+rVV10 relaxations in our DFT code, 20 runs (95 atoms): 313 to 1,431 s each on 8 vCPUs (AMD EPYC).", "tighter r²SCAN+rVV10 relaxations of the phases in our DFT code, 15 runs (95 atoms): 62 to 776 s each on 8 vCPUs (AMD EPYC, Intel Xeon).", "r²SCAN+rVV10 single points in our DFT code, with a search for lower electronic states and Bader charges (95 atoms): 1,839 s on 16 vCPUs (AMD EPYC).", "the phases, bands and saddle relaxed again in r²SCAN, in our DFT code, with steps from PET-MAD (95 atoms): 1,771 s on 8 vCPUs (AMD EPYC).", "tighter r²SCAN relaxations of the phases in our DFT code (95 atoms): 534 s on 8 vCPUs (Intel Xeon).", "r²SCAN single points in our DFT code, with a search for lower electronic states (95 atoms): 427 s on 16 vCPUs (AMD EPYC).", "the phases, bands and saddle relaxed again in PBEsol, in our DFT code, with steps from PET-MAD (95 atoms): 1,346 s on 8 vCPUs (AMD EPYC).", "tighter PBEsol relaxations of the phases in our DFT code (95 atoms): 558 s on 8 vCPUs (Intel Xeon).", "PBEsol single points in our DFT code, with a search for lower electronic states (95 atoms): 94 s on 16 vCPUs (AMD EPYC).", "the phases, bands and saddle relaxed again in LDA, in our DFT code, with steps from PET-MAD (95 atoms): 2,750 s on 8 vCPUs (AMD EPYC).", "tighter LDA relaxations of the phases in our DFT code (95 atoms): 243 s on 8 vCPUs (AMD EPYC).", "LDA single points in our DFT code, with a search for lower electronic states (95 atoms): 86 s on 16 vCPUs (AMD EPYC).", "HSE06 single points in our DFT code, with a search for lower electronic states (95 atoms): 74 s on one H200.", "r²SCAN+rVV10 single points in our DFT code, with a search for lower electronic states, 2 runs (95 atoms): 218 to 249 s each on 16 vCPUs (AMD EPYC).", "HSE06 single points in our DFT code, with a search for lower electronic states, 2 runs (95 atoms): 15 to 74 s each on one H100."]}